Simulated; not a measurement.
{"formula": "CsGeBr3", "space_group": "R3m", "property": "relaxed structure and ground state", "method": {"name": "vdW-DF-cx", "program": "VASP 6.6.1", "in_general": "The crystal is relaxed with density functional theory in VASP, a plane-wave PAW code, using vdW-DF-cx, a nonlocal van der Waals functional, with spin. DFT starts from a learned potential's guess (PET-MAD or PET-OMat) where that lies near the starting structure, and from the starting structure too where the guess goes far. A few collinear magnetic orders are tried wherever a moment survives, and the relaxation keeps the starting symmetry unless such an order lowers it. All this is at 0 K, for perfectly ordered crystals, without zero-point energy, spin–orbit coupling or a Hubbard U. VASP gives the energies, forces and stresses, and our own optimiser moves the atoms and the cell, with the stress corrected for the finite cutoff."}, "structure": {"cell": {"a": 7.802, "c": 9.723}, "sites": [["Cs", "3a", 0, 0, 0], ["Ge", "3a", 0, 0, 0.4799], ["Br", "9b", 0.1632, 0.8368, 0.3389]], "relaxed_in": "vdW-DF-cx", "starting_structure": "a calculated one from the Materials Project", "before_relaxation": {"space_group": "R3m", "cell": {"a": 7.939, "c": 10.005}, "sites": [["Cs", "3a", 0, 0, 0], ["Ge", "3a", 0, 0, 0.4758], ["Br", "9b", 0.1589, 0.8411, 0.3452]]}}, "values": {"volume_Å3_per_atom": 34.17, "density_g_per_cm3": 4.33, "formation_energy_eV_per_atom": -1.159, "band_gap_eV": 0.75, "least_direct_gap_eV": 0.75, "magnetic_order": "none"}, "notes_on_the_results": {"notes": ["Relaxed CsGeBr₃: space group R3m, 5 atoms in the primitive cell, 34.17 Å³ per atom, 4.33 g/cm³", "Neighbours: Cs has 12 Br (6 at 3.90, 3 at 3.93 and 3 at 3.97 Å) [CsBr₁₂ cuboctahedron]. Ge has 6 Br (3 at 2.60 and 3 at 2.96 Å). Br has 2 Ge at 2.60 and 2.96 Å (173° apart) and 4 Cs (2 at 3.90, 1 at 3.93 and 1 at 3.97 Å).", "Formation energy: −1.159 eV per atom, from bcc Cs (space group Im-3m), Ge (space group Fd-3m) and solid Br₂ (space group Cmce).", "Magnetism: no moments survive from a start with parallel spins.", "Band gap (vdW-DF-cx): 0.75 eV, direct, at the zone-boundary point k = (0, 0, 1.5). Here k is in the reciprocal axes of the conventional cell."]}, "run_times": {"this_calculation": ["VASP, vdW-DF-cx single point, 2 runs (5 atoms): 23 s (32 k-points, spin-polarised, light settings) and 34 s (112 k-points) on 16 vCPUs.", "The learned potential PET-OMat, finite-difference Hessian to precondition DFT's relaxation, 2 runs (5 atoms): 10 to 14 s each on 4 vCPUs (AMD EPYC).", "VASP, vdW-DF-cx relaxation, 2 runs (5 atoms, 4 steps): 77 s (54 k-points) and 94 s (32 k-points) on 16 vCPUs.", "VASP, vdW-DF-cx single point with band energies (5 atoms, 54 k-points, bands at 87 k-points): 68 s on 16 vCPUs (AMD EPYC).", "Together these used 81 vCPU-minutes."]}}